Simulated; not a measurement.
{"formula": "Sr6YGa(BO3)6", "space_group": "R-3", "property": "Seebeck coefficient against doping and temperature", "of": {"carriers": "electrons"}, "method": {"name": "Boltzmann equation at a constant relaxation time, on r²SCAN's bands with spin–orbit coupling", "program": "The DFT code and BoltzTraP2 26.3.1", "known_error": "In our only tests with gaps over 1 eV in r²SCAN, on three oxides and TiCoSb, whose gaps reach 2.2 eV, it fell short of all 14 measured coefficients, typically by a third."}, "notes": ["BoltzTraP2 interpolated the bands from 88 k-points that symmetry leaves distinct, and misses further points near the edges by about 3 meV.", "Each mass is that of one parabolic band with as many electrons and the same conductivity or Seebeck coefficient.", "The values without an axis are for grains of all orientations side by side.", "While one sign of carrier conducts, the coefficient depends on how the relaxation time changes with energy, and not on its length. The second set of values has scattering in proportion to the density of states, which in doped crystals missed measurements by more, nearly always falling short, and sometimes had the wrong sign.", "The highest power factor is sought among the dopings of 10¹⁷ to 10²¹ per cm³ that give the coefficient the carriers' own sign, and leave the Fermi level within 0.5 eV of the gap.", "Doping only moves the Fermi level in the static crystal's bands, which is crude at 10²¹ per cm³. Phonon drag and polarons are left out, and whether the crystal can be so doped or so heated isn't calculated.", "The remaining notes are on the crystal's structure and ground state.", "The gap in r²SCAN is typically 20 to 30% too narrow, by our tests."], "caution": "Some of these results are doubtful; see the notes after them.", "values": {"net_doping_per_cm3": [1e+18, 1e+19, 1e+20, 1e+21], "seebeck_coefficient_microvolt_per_K": {"300 K": [-414, -222, -74, null], "600 K": [-504, -308, -132, null], "900 K": [-558, -361, -175, null]}, "seebeck_coefficient_with_scattering_by_density_of_states_microvolt_per_K": {"300 K": [-363, -177, -46, null], "600 K": [-453, -258, -90, null], "900 K": [-504, -307, -126, null]}, "seebeck_coefficient_by_axis_microvolt_per_K": {"a": {"300 K": [-414, -222, -74, null], "600 K": [-505, -309, -133, null], "900 K": [-558, -362, -176, null]}, "c": {"300 K": [-413, -222, -73, null], "600 K": [-503, -308, -131, null], "900 K": [-556, -359, -173, null]}}, "conductivity_over_relaxation_time_1e18_per_ohm_m_s": {"300 K": [0.051, 0.51, 4.8, null], "600 K": [0.049, 0.48, 4.6, null], "900 K": [0.046, 0.46, 4.4, null]}, "conductivity_over_relaxation_time_by_axis_1e18_per_ohm_m_s": {"a": {"300 K": [0.051, 0.51, 4.8, null], "600 K": [0.049, 0.49, 4.7, null], "900 K": [0.047, 0.46, 4.5, null]}, "c": {"300 K": [0.051, 0.5, 4.7, null], "600 K": [0.048, 0.48, 4.5, null], "900 K": [0.045, 0.45, 4.3, null]}}, "fermi_level_above_the_conduction_band_bottom_eV": {"300 K": [-0.06, 0.01, 0.14, null], "600 K": [-0.17, -0.05, 0.12, null], "900 K": [-0.31, -0.13, 0.09, null]}, "conductivity_mass_in_electron_masses": {"300 K": [0.55, 0.56, 0.59, null], "600 K": [0.58, 0.58, 0.61, null], "900 K": [0.61, 0.61, 0.64, null]}, "seebeck_mass_in_electron_masses": {"300 K": [0.54, 0.54, 0.55, null], "600 K": [0.54, 0.54, 0.55, null], "900 K": [0.55, 0.55, 0.55, null]}, "highest_power_factor_over_relaxation_time_1e10_W_per_m_K2_s": {"300 K": 3.0, "600 K": 8.1, "900 K": 14}, "doping_at_that_power_factor_per_cm3": {"300 K": 4e+19, "600 K": 9e+19, "900 K": 1e+20}, "seebeck_coefficient_at_that_power_factor_microvolt_per_K": {"300 K": -130, "600 K": -137, "900 K": -148}, "gap_of_these_bands_eV": 5.41}, "structure": {"cell": {"a": 12.189, "c": 9.134}, "sites": [["Sr", "18f", 0.0422, 0.4715, 0.305], ["Y", "3a", 0, 0, 0], ["Ga", "3b", 0, 0, 0.5], ["B", "18f", 0.057, 0.1919, 0.2419], ["O", "18f", 0.0071, 0.2629, 0.1913], ["O", "18f", 0.0323, 0.8714, 0.1511], ["O", "18f", 0.0433, 0.1563, 0.388]], "relaxed_in": "r²SCAN", "starting_structure": "a calculated one from the Materials Cloud three-dimensional crystals database, as copied in the data set Massive Atomic Diversity"}, "ground_state": {"method": "r²SCAN", "program": "dft", "energy_above_hull_meV_per_atom": 0, "magnetic_order": "none"}, "notes_on_the_results": {"notes": ["The bands have a gap of 5.41 eV, against a gap of 5.42 eV without spin–orbit coupling.", "Within 0.3 eV of their bottom, the conduction bands have minima at Γ (one valley).", "A null Seebeck coefficient at one doping is where the Fermi level would lie over 0.5 eV beyond the gap, which wasn't calculated."]}, "run_times": {"this_property": ["r²SCAN+SOC single point with band energies, 3 runs (32 atoms, 3×3×3 k-mesh): from 25 s (bands at 19 k-points) to 70 s (bands at 78 k-points) on 16 vCPUs (AMD EPYC), summing to 2.1 min.", "BoltzTraP2, band interpolation and Boltzmann transport (32 atoms, 21 bands, 88 irreducible k-points): 7 s on 4 vCPUs (AMD EPYC).", "BoltzTraP2, band interpolation and search for valleys (32 atoms, 21 bands, 88 irreducible k-points): 3 s on 4 vCPUs (AMD EPYC).", "Together these used 34 vCPU-minutes."]}}